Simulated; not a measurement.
{"formula": "YScPt2Sb2", "space_group": "Pm", "property": "Mössbauer parameters", "of": {"nucleus": "121Sb"}, "method": {"name": "r²SCAN", "program": "dft", "known_error": "In our tests its isomer shifts missed 16 measured ones by 0.5 mm/s on average, and its quadrupole couplings missed 83 measured ones of various elements, three of them Sb's, by 10% in the median."}, "notes": ["The parameters are for atoms at rest. Velocities are for the γ ray of 37.13 keV. The coupling is eQVzz, for the ground level's tabulated quadrupole moment Q of −543 mb (Stone, IAEA, INDC(NDS)-0833, 2021). A site's number counts its element's sites in the structure's order.", "The isomer shift is against InSb, from the density at the nucleus by a straight line that is fitted to the measured shifts of 16 sites. In our tests that line put InSb itself at +0.47 mm/s, and not at zero. How well it ranks similar crystals hasn't been tested.", "Spin–orbit coupling is left out, which can move the gradients at and beside Pt and Sb. In our tests it moved some heavy elements' by next to nothing, and Bi's in Bi₂Se₃ by over half.", "Where the asymmetry is near 1, the signs and Vzz's axis say little.", "The remaining notes are on the crystal's structure and ground state.", "With spin–orbit coupling a gap in r²SCAN is usually too narrow, so it needn't be nearer the real one than the gap without."], "caution": "The crystal's structure or ground state is in some doubt; see the notes after the results.", "values": {"sites": {"Sb1": {"isomer_shift_mm_per_s": 1.81, "quadrupole_coupling_mm_per_s": 2.67, "Vzz_1e21_V_per_m2": -6.09, "asymmetry": 0.29, "Vzz_axis": "at 56° to its shortest bond (to Pt)"}, "Sb2": {"isomer_shift_mm_per_s": 1.8, "quadrupole_coupling_mm_per_s": 1.61, "Vzz_1e21_V_per_m2": -3.66, "asymmetry": 0.3, "Vzz_axis": "at 32° to its shortest bond (to Pt)"}, "Sb3": {"isomer_shift_mm_per_s": 2.03, "quadrupole_coupling_mm_per_s": 1.38, "Vzz_1e21_V_per_m2": -3.15, "asymmetry": 0.82, "Vzz_axis": "at 53° to its shortest bond (to Pt)"}, "Sb4": {"isomer_shift_mm_per_s": 1.7, "quadrupole_coupling_mm_per_s": -1.17, "Vzz_1e21_V_per_m2": 2.68, "asymmetry": 0.25, "Vzz_axis": "at 86° to its shortest bond (to Pt)"}, "Sb5": {"isomer_shift_mm_per_s": 1.55, "quadrupole_coupling_mm_per_s": -1.47, "Vzz_1e21_V_per_m2": 3.36, "asymmetry": 0.37, "Vzz_axis": "at 54° to its shortest bond (to Pt)"}, "Sb6": {"isomer_shift_mm_per_s": 1.83, "quadrupole_coupling_mm_per_s": -1.31, "Vzz_1e21_V_per_m2": 2.99, "asymmetry": 0.7, "Vzz_axis": "along c"}, "Sb7": {"isomer_shift_mm_per_s": 1.46, "quadrupole_coupling_mm_per_s": -2.96, "Vzz_1e21_V_per_m2": 6.75, "asymmetry": 0.05, "Vzz_axis": "at 53° to its shortest bond (to Pt)"}, "Sb8": {"isomer_shift_mm_per_s": 1.59, "quadrupole_coupling_mm_per_s": -1.2, "Vzz_1e21_V_per_m2": 2.73, "asymmetry": 0.36, "Vzz_axis": "towards a neighbouring Pt"}}, "mean_isomer_shift_mm_per_s": 1.72}, "structure": {"cell": {"a": 9.158, "b": 4.574, "c": 13.724, "beta": 109.41}, "sites": [["Y", "1a", 0, 0, 0], ["Y", "1a", 0.2502, 0, 0.498], ["Y", "1a", 0.5024, 0, 0.9998], ["Y", "1b", 0.1242, 0.5, 0.7469], ["Sc", "1a", 0.7472, 0, 0.496], ["Sc", "1b", 0.3766, 0.5, 0.2498], ["Sc", "1b", 0.6262, 0.5, 0.7463], ["Sc", "1b", 0.8747, 0.5, 0.2502], ["Pt", "1a", 0.1875, 0, 0.8737], ["Pt", "1a", 0.4418, 0, 0.3701], ["Pt", "1a", 0.6859, 0, 0.8661], ["Pt", "1a", 0.9294, 0, 0.3708], ["Pt", "1b", 0.0665, 0.5, 0.133], ["Pt", "1b", 0.3244, 0.5, 0.6264], ["Pt", "1b", 0.5679, 0.5, 0.1322], ["Pt", "1b", 0.8036, 0.5, 0.6178], ["Sb", "1a", 0.1258, 0, 0.2512], ["Sb", "1a", 0.3793, 0, 0.7484], ["Sb", "1a", 0.6262, 0, 0.2504], ["Sb", "1a", 0.8694, 0, 0.7433], ["Sb", "1b", 0.2524, 0.5, 0.0032], ["Sb", "1b", 0.5019, 0.5, 0.495], ["Sb", "1b", 0.751, 0.5, 0.9988], ["Sb", "1b", 0.994, 0.5, 0.4956]], "relaxed_in": "r²SCAN", "starting_structure": "a calculated one from the Open Quantum Materials Database"}, "ground_state": {"method": "r²SCAN", "program": "dft", "energy_above_hull_meV_per_atom": 10, "magnetic_order": "none"}, "notes_on_the_results": {"notes": ["By Löwdin's projections, Sb1's valence shell holds 1.59 s and 3.77 p electrons, of which the p orbital along the axis of Vzz holds 1.26 electrons, and the two across it 1.25 each on average; Sb2's valence shell holds 1.56 s and 3.73 p electrons, of which the p orbital along the axis of Vzz holds 1.25 electrons, and the two across it 1.24 each on average; Sb7's valence shell holds 1.58 s and 3.78 p electrons, of which the p orbital along the axis of Vzz holds 1.25 electrons, and the two across it 1.26 each on average. These counts move charge from anions to cations, so they compare only between sites with like neighbours, and to about 0.03 electron. In our tests an imbalance of under 0.2 electron followed the gradient poorly. In a few test crystals an s electron was worth about −19 mm/s of shift, and a p electron +1.", "The remaining notes are on the crystal's structure and ground state.", "The ground state's band edges weren't searched for again with spin–orbit coupling, so its gap with that may be too wide.", "Without spin–orbit coupling, a narrow gap in r²SCAN of a compound of Sb, Te, Hg or Tl can be too wide as well as too narrow."]}, "run_times": {"this_property": ["r²SCAN single point with electric field gradients (24 atoms, 80 k-points): 32 s on 16 vCPUs (AMD EPYC).", "r²SCAN single point (24 atoms, 80 k-points): 46 s on 16 vCPUs (AMD EPYC).", "Together these used 21 vCPU-minutes."]}}